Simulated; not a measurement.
{"formula": "Ca2RhSnGe", "space_group": "C2/m", "property": "orbital make-up of the electronic states", "method": {"name": "r²SCAN, with Löwdin's projections of the states", "program": "our DFT code", "known_error": "In our tests on 61 crystals, our DFT code and VASP agreed within 0.05 eV on a centre and 1 point on a share nine times in ten, but another choice of orbitals often changes a share by 10 to 60% of itself, and typically moves a centre by 0.1 eV, or by 0.3 for an early metal's d and 0.7 for a metal's p."}, "notes": ["Our DFT code projects the states on free atoms' orbitals, made orthogonal by Löwdin's method, and our own script averages over energy, so counts and shares are approximate.", "A shell's centre is the mean energy of the middle 80% of its filled states, over all its element's atoms, and its marks are the means around their 10% and 90% points. Its count includes its share of the bonds, so a formally empty shell has one too.", "Energies are from the Fermi level, and states are counted down to −12 eV, or −17 for Sn 5s, Sn 5p, Ge 4s and Ge 4p. A shell may have gaps between its marks, so its centre is a mean and needn't be a level. Weight in a distant band can pull a mark far out, and the centre too.", "Densities of states are of both spins, and are converged to about 5%, except beside narrow peaks and in dips. Those at the Fermi level are averaged over about 0.1 eV, so beside a steep edge they take in its tail.", "The rest of the states lies in shells that aren't named, such as most elements' outer s, or in no orbital, as between the atoms. Most metals' empty p shells aren't projected on, so their neighbours' counts and shares take in part of that weight.", "The empty d shell of Ca is projected on for the shares, and not for the counts.", "The d shell of Ca is wide enough to take in part of the neighbours' states, so its weight at the Fermi level can be too high.", "These states are calculated without spin–orbit coupling, which would split Sn 5p."], "structure": {"cell": {"a": 10.8, "b": 4.488, "c": 10.754, "beta": 116.06}, "sites": [["Ca", "4i", 0.009, 0, 0.1843], ["Ca", "4i", 0.1832, 0, 0.6024], ["Rh", "4i", 0.2909, 0, 0.1724], ["Sn", "4i", 0.3349, 0, 0.9419], ["Ge", "4i", 0.4865, 0, 0.6141]], "relaxed_in": "r²SCAN", "starting_structure": "a calculated one from the Open Quantum Materials Database"}, "values": {"filled_shells": {"Rh 4d": {"electrons_per_atom": 8.6, "centre_eV": -2.25, "lower_mark_eV": -3.6, "upper_mark_eV": -0.9}, "Sn 5s": {"electrons_per_atom": 1.5, "centre_eV": -7.54, "lower_mark_eV": -9.1, "upper_mark_eV": -3.1}, "Sn 5p": {"electrons_per_atom": 3.0, "centre_eV": -2.72, "lower_mark_eV": -5.0, "upper_mark_eV": -0.5}, "Ge 4s": {"electrons_per_atom": 1.6, "centre_eV": -8.24, "lower_mark_eV": -9.6, "upper_mark_eV": -5.0}, "Ge 4p": {"electrons_per_atom": 3.6, "centre_eV": -2.02, "lower_mark_eV": -4.2, "upper_mark_eV": -0.5}}, "states_at_the_fermi_level_per_eV_per_atom": 0.53, "mean_states_per_eV_per_atom_in_ranges_from_the_fermi_level": {"−1.5 to 0 eV": 0.65, "−0.3 to 0 eV": 0.54, "0 to 0.3 eV": 0.5, "0 to 1.5 eV": 0.39}, "shares_at_the_fermi_level_percent": {"Ca 3d": 25, "Sn 5p": 23, "Rh 4d": 22, "Ge 4p": 18, "Sn 5s": 2, "Ge 4s": 1, "the rest": 9}, "states_at_the_fermi_level_per_eV_per_atom_of_its_element": {"Ca 3d": 0.34, "Rh 4d": 0.58, "Sn 5s": 0.041, "Sn 5p": 0.6, "Ge 4s": 0.021, "Ge 4p": 0.48}}, "ground_state": {"method": "r²SCAN", "program": "our DFT code", "energy_above_hull_meV_per_atom": 59, "magnetic_order": "none"}, "notes_on_the_results": {"notes": ["Within 1.5 eV of the Fermi level the density of states, per eV and atom and averaged over about 0.1 eV, is highest (0.78) at the lower end of that range. Within 1.5 eV of the Fermi level it is lowest (0.28) at +1.25 eV."]}, "run_times": {"this_property": ["Our DFT code, r²SCAN single point with density of states, 2 runs (10 atoms, 9×9×9 k-mesh, 16×16×16 k-mesh for the density of states): 2.7 to 3.2 min each on 16 vCPUs (Intel Xeon).", "Of these, the runs added for the analysis of the shells (methods run: r²SCAN) used 51 vCPU-minutes.", "Of these, the runs added for the analysis of the Fermi level (methods run: r²SCAN) used 44 vCPU-minutes.", "A calculation may also rest on runs that weren't added for it."]}}